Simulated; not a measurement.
{"step": "AlH2Cl* → AlH2* + Cl*", "face": "D0₂₃-ZrAl₃(110)", "about": "Part of a network of reactions for the thermal atomic layer deposition of ZrAl3 on itself. The slab was cut from the crystal at rev-vdW-DF2's lattice (a = 4.007, c = 17.296 Å), and is 8.6 Å thick, with its lowest 57% of atoms held and Al outermost. In rev-vdW-DF2 it had the lowest surface energy of 26 endings of 5 low-index faces that aren't polar, each in its smallest cell, at chemical potentials midway between those of the film's equilibria with its two neighbouring solids. In rev-vdW-DF2's tests of this slab with Cl, CO and an adatom, a finer k-mesh than the energies' moved an energy of adsorption by up to 0.03 eV (1.9%), a wider cell (where the site was the same) by 0.01 eV (0.7%), and more held layers by 0.05 eV (3.6%), where the percentages are of those energies' mean size. The film is taken to be this form of the crystal, though it may grow in another, or be amorphous.", "method": "Plane-wave PAW DFT in our DFT code. rev-vdW-DF2 made the structures and vibrations, from starts that learned potentials proposed, and r²SCAN+rVV10, optB88-vdW and RPBE are single points on those structures. optB88-vdW is close kin to rev-vdW-DF2, so their agreement shows little, and RPBE has no dispersion, so it binds large fragments too weakly. A star marks what is adsorbed. Each fragment is alone in its cell on a clean face, where a film that grows is crowded and rough. Energies are electronic, with no zero-point energy unless they say so. The slab is Al66Zr18, with its lowest 48 atoms held, in a cell of 1.47 nm² by 25 Å, with a dipole correction. Its k-mesh is 2×2 shifted for structures and 3×3 shifted for energies, which are extrapolated from a Gaussian smearing of 0.2 eV. Each energy had a search for lower electronic states. rev-vdW-DF2's also tested for a magnet, and the other methods have spin only where it found one. Wavenumbers are with the slab held still, so by the reduced mass the stretch of a bond to one of its atoms is too low, by up to about half where that atom is much the lighter. Reactants and products are each at their lowest found, and apart, from runs that aren't among those timed here. Free molecules and solids were relaxed in rev-vdW-DF2 too, in cells and meshes of their own, and each method has one cutoff for them and the slab. Atoms count as bonded within 1.22 times the sum of their covalent radii plus 0.1 Å, and hollows of different stacking aren't told apart.", "search": "The learned potential PET-MAD began 18 scans and 40 guesses with the bonds half made, and refined the lowest, which it also tried at 24 other places. Another learned potential climbed from 32 copies of the lowest tops. DFT tried 3 of the lowest paths, and a lower one may exist. Moves between sites and conformers are taken to be faster than the step. One calculator jumped between all these structures, which is the likely cause of any warning on its trajectory's energy.", "known_errors": ["Against 15 barriers of small molecules on Ru, Rh, Ir and NiAl, derived from measurements (three are those of functionals that match molecular beams, one of them RPBE), the mean absolute error was 0.41 eV (46% of the mean size) in rev-vdW-DF2, 0.50 (55%) in r²SCAN+rVV10, 0.35 (39%) in optB88-vdW and 0.16 (18%) in RPBE. On average rev-vdW-DF2 put the 7 from the gas 0.56 eV (77%) too low, the 5 splittings on the surface 0.29 eV (31%) too low and the 3 recombinations 0.28 eV (22%) too high. In rev-vdW-DF2, 29 differences between them of over 0.2 eV (0.87 on average) were 58% off, and 86% had the right sign. So rev-vdW-DF2 missed our pass mark (0.2 eV and 25%, with differences under 50% off and 85% right in sign). RPBE met it. Trends between faces are barely tested. No measured case had a halogen, a precursor or a large ligand, or was on Mo or a silicide.", "In all 26 whole reactions that were checked against tabulated enthalpies (of metal halides, carbonyls and RuO₄), all four methods put the way from the gaseous precursor to the film too far uphill, by a mean 1.6 to 1.9 eV a molecule (47% to 57% of the mean size). Their spread doesn't show this error, and how it's shared among the steps is unknown.", "A random 162 steps were searched again on PET-MAD alone, about three times as hard and from another seed. In rev-vdW-DF2 its top was over 0.1 eV lower (about 14% of a typical barrier) in 24, and that much higher in 11. Only 10 of the lower ones were converged saddles that lead to the products, and those were at most 0.5 eV lower.", "As a test of the program alone, VASP made r²SCAN+rVV10 single points on the same structures for 1099 steps of smaller fragments without spin. Its barriers differed from our DFT code's by a mean 0.004 eV (0.6% of their mean size), and by at most 0.03."], "outcome": "The top is a saddle that was converged on DFT's forces, with a negative curvature along its mode. DFT relaxations from its two sides gave the structures before and after it. Those could stop at 0.05 eV/Å, so either may be a shelf and no true minimum.", "top_above_the_reactants_eV": {"rev-vdW-DF2": 0.31, "r²SCAN+rVV10": 0.41, "optB88-vdW": 0.32, "RPBE": 0.39, "range": "0.10 eV, 28% of their mean size (0.10 eV without RPBE)"}, "top_above_the_free_molecule_eV": {"rev-vdW-DF2": -1.84, "r²SCAN+rVV10": -1.99, "optB88-vdW": -1.77, "RPBE": -1.31, "range": "0.68 eV, 39% of their mean size (0.22 eV without RPBE)", "signs": "agree"}, "reaction_energy_eV": {"rev-vdW-DF2": 0.14, "r²SCAN+rVV10": 0.21, "optB88-vdW": 0.17, "RPBE": 0.2, "range": "0.07 eV, 39% of their mean size (0.07 eV without RPBE)", "signs": "agree"}, "rates": {"about": "By transition-state theory, at kT/h over the highest in free energy of the top and the two sides, with no tunnelling, diffusion or count of equivalent paths. Where two fragments meet, a constant is per site, and is to be multiplied by both coverages. The adsorbate's atoms vibrate harmonically on a rigid slab, with imaginary modes and those under 50 cm⁻¹ raised to that, which understates the entropy of what is loosely bound.", "°C": [200, 300, 400], "forward": {"rev-vdW-DF2_zero_point_change_to_the_top_eV": -0.03, "rev-vdW-DF2_prefactor_over_the_top_at_300_°C_per_s": "3.4e+12", "log10_rate_constant_per_s": {"rev-vdW-DF2": [9.6, 10.1, 10.5], "r²SCAN+rVV10": [8.5, 9.3, 9.8], "optB88-vdW": [9.4, 10.0, 10.4], "RPBE": [8.7, 9.4, 9.9], "range": [1.1, 0.8, 0.7], "range_without_RPBE": [1.1, 0.8, 0.7]}}, "backward": {"rev-vdW-DF2_zero_point_change_to_the_top_eV": 0.01, "rev-vdW-DF2_prefactor_over_the_top_at_300_°C_per_s": "2.7e+12", "log10_rate_constant_per_s": {"rev-vdW-DF2": [10.6, 10.9, 11.1], "r²SCAN+rVV10": [10.3, 10.7, 10.9], "optB88-vdW": [10.8, 11.1, 11.3], "RPBE": [10.4, 10.7, 11.0], "range": [0.5, 0.4, 0.4], "range_without_RPBE": [0.5, 0.4, 0.4]}}, "from_the_gas": {"about": "Of an ideal gas that is trapped at every collision, and then either leaves or takes this step, on 15 sites a nm².", "collisions_per_site_and_s_at_10_Pa": [10000.0, 9100.0, 8400.0], "log10_chance_per_collision": {"rev-vdW-DF2": [0.0, 0.0, 0.0], "r²SCAN+rVV10": [0.0, 0.0, 0.0], "optB88-vdW": [0.0, 0.0, 0.0], "RPBE": [0.0, 0.0, 0.0], "range": [0.0, 0.0, 0.0], "range_without_RPBE": [0.0, 0.0, 0.0]}}}, "in_rev-vdW-DF2": {"apart": {"AlH2Cl*": "Al to 2 Al and 1 Zr; H to 1 Al (×2)", "AlH2*": "Al to 3 Al and 1 Zr; H to 1 Al", "Cl*": "Cl to 2 Al"}, "along_the_path": {"before": {"eV_against_the_top_on_the_structures_mesh": -0.14, "parting_Al1–Cl2_Å": 2.37, "bonded": "Al to 3 Al and 1 Zr; Cl to 1 Al; H to 1 Al"}, "top": {"eV_against_the_top_on_the_structures_mesh": 0.0, "parting_Al1–Cl2_Å": 2.98, "bonded": "Al to 3 Al and 1 Zr; Cl to 1 Al; H to 1 Al"}, "after": {"eV_against_the_top_on_the_structures_mesh": -0.14, "parting_Al1–Cl2_Å": 3.7, "bonded": "Al to 3 Al and 1 Zr; Cl to 2 Al; H to 1 Al"}}, "at_the_top": {"bonds_to_the_slab_Å": {"Al1–Al(s)": [2.68, 2.93, 2.98], "Al1–Zr(s)": [2.8], "Cl2–Al(s)": [2.27], "H4–Al(s)": [1.75]}, "own_bonds_Å": {"Al1–H3": 1.59, "Al1–H4": 1.79}, "bader_charge_e": -1.29, "bader_charges_e": {"Al1": 1.1, "Cl2": -0.84, "H3": -0.69, "H4": -0.86}, "work_function_eV": {"clean": 4.21, "with_it": 4.55}, "d_band_centre_of_the_bonded_atoms_when_clean_eV": 1.24, "largest_move_of_a_slab_atom_Å": 0.17, "wavenumbers_cm-1": "83i 66 110 196 237 254 408 455 537 1141 1285 1843", "structure_Å": "Al1 0.00 0.00 1.26; Cl2 0.08 -2.86 2.11; H3 0.53 0.46 2.69; H4 -1.77 0.10 1.50; Zr(s) 0.46 -0.08 -1.51; Al(s) 0.99 -2.49 0.06; Al(s) -2.23 0.42 -0.16; Al(s) -0.13 2.53 -0.32"}}, "notes": ["No barrier was sought between the gas and its adsorbed state."], "run_times": ["a search for a fragment's poses with the learned potential PET-MAD (88 atoms): 204 s on 16 vCPUs (AMD EPYC).", "a search for a step's saddles with the learned potential PET-MAD (88 atoms): 509 s on 16 vCPUs (Intel Xeon).", "rev-vdW-DF2 search for a saddle and its ends in our DFT code, with the learned potential PET-MAD choosing the steps (88 atoms): 691 s on 16 vCPUs (Intel Xeon).", "rev-vdW-DF2 relaxation of a slab in our DFT code (84 atoms): 34 s on 16 vCPUs (Intel Xeon).", "rev-vdW-DF2 single point on a slab in our DFT code, with a search for lower electronic states, 3 runs (84 to 88 atoms): 63 to 272 s each on 16 vCPUs (AMD EPYC, Intel Xeon).", "r²SCAN+rVV10 single point on a slab in our DFT code, with a search for lower electronic states, 2 runs (84 to 88 atoms): 99 to 288 s each on 16 vCPUs (AMD EPYC, Intel Xeon).", "optB88-vdW single point on a slab in our DFT code, with a search for lower electronic states, 2 runs (84 to 88 atoms): 56 to 86 s each on 16 vCPUs (AMD EPYC, Intel Xeon).", "RPBE single point on a slab in our DFT code, with a search for lower electronic states, 2 runs (84 to 88 atoms): 31 to 33 s each on 16 vCPUs (AMD EPYC).", "searches for saddles and their ends with a learned potential, and not DFT (88 atoms): 16 s on one shared H100.", "rev-vdW-DF2 force constants of an adsorbate by finite differences in our DFT code (88 atoms): 372 s on 16 vCPUs (Intel Xeon)."]}